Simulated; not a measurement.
{"formula": "Ba2ZnBiAs", "space_group": "P2_1/m", "property": "band gap", "method": {"name": "HSE06, without phonons or spin–orbit coupling, but for the values that name the coupling", "program": "dft", "known_error": "In our tests on 56 compounds of Tl, Pb or Bi, HSE06 without spin–orbit coupling missed the measured gap by 0.5 eV on average, and was usually too wide."}, "notes": ["The change that spin–orbit coupling makes to the gap is from HSE06 made self-consistent with it.", "In our tests on 16 gaps under 4 eV, HSE06 with the coupling was 0.2 eV narrower than measured on average, and it can be 1 eV narrower in an ionic crystal."], "values": {"band_gap_eV": 0.73, "gap_type": "direct", "valence_top_at": "Γ", "conduction_bottom_at": "Γ", "least_direct_gap_eV": 0.73, "band_gap_with_spin_orbit_eV": 0.54, "least_direct_gap_with_spin_orbit_eV": 0.54}, "structure": {"cell": {"a": 7.86, "b": 4.691, "c": 10.046, "beta": 106.4}, "sites": [["Ba", "2e", 0.1993, 0.25, 0.3982], ["Ba", "2e", 0.2369, 0.25, 0.9682], ["Zn", "2e", 0.5179, 0.25, 0.7378], ["Bi", "2e", 0.6798, 0.25, 0.3036], ["As", "2e", 0.8286, 0.25, 0.8261]], "relaxed_in": "r²SCAN+rVV10", "starting_structure": "a calculated one from the Alexandria database"}, "ground_state": {"method": "r²SCAN+rVV10", "program": "dft", "energy_above_hull_meV_per_atom": 26, "band_gap_eV": 0.48, "band_gap_with_spin_orbit_eV": 0.36, "magnetic_order": "none"}, "notes_on_the_results": {"notes": ["The coupling changes the ground state's gap, and its direct gaps on average, by so little that the bands are taken not to be inverted by it."]}, "run_times": {"this_property": ["HSE06 single point with band energies, 3 runs (10 atoms, bands at 7 k-points): from 29 s (12 k-points) to 46 s (50 k-points) on 16 vCPUs (AMD EPYC), summing to 2.0 min.", "HSE06+SOC single point (10 atoms, 30 k-points): 1.9 min on 16 vCPUs (AMD EPYC).", "Together these used 63 vCPU-minutes."]}}